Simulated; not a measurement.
{"formula": "PdH", "space_group": "Fm-3m", "property": "the elastic constants, and the bulk, shear and Young's moduli", "method": {"name": "small strains, starting from the crystal as relaxed in revPBE+D3", "program": "our DFT code", "run_in": "revPBE+D3", "as_run": ["Our DFT code strained the relaxed crystal, in revPBE+D3."], "in_general": "The cell is strained slightly along each independent direction, its atoms are relaxed, and the elastic constants are read from the stresses, in the ground state's own method and magnetic order. The moduli are Hill's means for a dense polycrystal at 0 K. They say how a perfect crystal gives at first, and nothing of when it yields or breaks. Our DFT code, VASP or ABINIT gives the forces and stresses, and our own scripts fit the constants to them. Outside our DFT code they also relax the atoms, and they correct VASP's stress for its cutoff."}, "notes": ["Our DFT code strained the relaxed crystal, in revPBE+D3."], "structure": {"cell": {"a": 4.048}, "sites": [["Pd", "4a", 0, 0, 0], ["H", "4b", 0.5, 0.5, 0.5]], "relaxed_in": "revPBE+D3", "starting_structure": "a measured one from the Crystallography Open Database"}, "values": {"bulk_modulus_in_GPa": 200, "shear_modulus_in_GPa": 54, "Young's_modulus_in_GPa": 149}, "notes_on_the_results": {"notes": ["Elastic constants in GPa (atoms relaxed under strains of about 2%): C₁₁ = 246, C₁₂ = 177, C₄₄ = 73.0.", "A polycrystal, by Hill's mean: bulk modulus 200 GPa, shear modulus 54.1 GPa, Young's modulus 149 GPa, Poisson's ratio 0.38."]}, "run_times": {"this_calculation": ["Our DFT code, revPBE+D3 relaxation in a fixed cell for the elastic constants, 2 runs (2 atoms, 28×28×28 k-mesh, 1 step): 3 s each on 16 vCPUs (AMD EPYC)."]}}